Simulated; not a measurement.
{"material": "amorphous SiO₂/largely crystalline HfO₂ with an oxide layer of 50% V and 50% W", "family": "dipole layers between amorphous silica and largely crystalline hafnia", "design": {"dopant": "V", "codopant": "W", "share": 50}, "added_cations_1e14_per_cm2": {"V": 3.63, "W": 3.63}, "method": "Learned potentials made this structure. NEP89 quenched the two films, and PET-MAD relaxed them, and then, with every mass set to 25 u, melted the middle of the stack at 5000 K, held it at 3200 K for 4.5 ps, cooled it to 1400 K in 9 ps and then to 100 K, and relaxed it. r²SCAN at 500 eV (PAW, Γ point, dipole correction) then relaxed it for up to 12 steps, towards 0.12 eV/Å. Atoms tagged 0 stayed where the potentials put them, and those tagged 2 moved as one body. The undoped stacks' and crystalline oxides' values were calculated beforehand in the DFT code, with the same PAW files. A threshold shift is the vacuum step of a blank, which is the same stack with a layer of HfO₂, less this stack's. Each film's order is measured by the strongest Bragg peak of its outermost 12 cations, which is 1 in a perfect crystal. With only that many atoms, even a glass has a sizeable peak by chance. They are mostly atoms that are held during the melt, so either film can be less ordered nearer the layer. A cell counts only if a chain of bonds to oxygen joins the silica to the hafnia. By our own rule, a bond is within 1.25 times the sum of two covalent radii, or 3.1 Å for Ag, Cd, Hg, Tl, Pb, Bi and Po. This test wasn't applied to the blank's cells, or to those of the check against measurements.", "check_against_measurements": "This method missed its check: for six elements, differences between mean shifts were 0.32 V off, where 0.25 was allowed and predicting no change gives 0.44. That supports a large change's direction, and not its size. The other quantities are unchecked. No measured shift was compared for V. No measured shift was compared for W.", "limits": "There is no silicon channel, gate metal or fixed charge, and the layer was put at the interface by hand. The potentials have no explicit long-range electrostatics. PET-MAD's energies favour large dipoles more than r²SCAN's do, so it probably exaggerates differences between layers. The slab's free faces can set its gap. The melt's height is fixed by an assumed volume for each oxide, which the added thickness mostly repeats.", "zero_of_the_shifts": "The blank only adds HfO₂ to HfO₂, which should shift nothing, yet its vacuum step lies 0.26 ± 0.05 V from that of the stack with no layer, for an unknown cause. So the zero of these shifts is unsure by about that much, and those from the blank were mostly more negative than the measured ones. This layer's mean shift is negative from the blank and positive from the stack with no layer, so the calculation doesn't show which way it moves a threshold.", "threshold_shift_of_all_cells_V": {"mean": -0.227, "standard_error": 0.069, "cells": 107, "mean_from_the_stack_with_no_layer": 0.031}, "r2SCAN": {"vacuum_step_hafnia_less_silica_eV": -2.297, "slab_gap_eV": 0.541, "highest_filled_state_shares": {"O": 0.93, "Si": 0.07, "Hf": 0.0, "V": 0.0, "W": 0.0}, "lowest_empty_state_shares": {"O": 0.25, "Si": 0.0, "Hf": 0.04, "V": 0.71, "W": 0.0}, "threshold_shift_V": 1.523, "largest_force_left_eV_per_angstrom": 0.108, "dopants": {"V": {"effective_coordination_number": 3.94, "oxygen_bond_angstrom": 1.719, "share_of_its_oxygens_on_Si": 0.0, "share_of_its_oxygens_on_Hf": 0.88}, "W": {"effective_coordination_number": 4.21, "oxygen_bond_angstrom": 1.824, "share_of_its_oxygens_on_Si": 0.17, "share_of_its_oxygens_on_Hf": 0.67}}, "strongest_Bragg_peak_of_the_outermost": {"Hf": 1.0, "Si": 0.55}, "fewest_bonds_to_cut_to_part_the_films": 4, "Si_O_Si_bridges": 44, "oxygens_on_one_Si": 7, "O_O_bonds": 0}, "structure_from_the_learned_potentials": {"cell_angstrom": [10.5, 10.5, 30.0], "elements": "O O O O O O Si O O O O Si O Si O O O O O O Si Si O O O Si O O Si Si O O Si O O O Si Si O O O Si O Si O Si O O O O O Si Si Si O O Si Si O Si O Si O Si O O O Si O O O Si O O O Hf O O O Hf Hf Hf O O O Hf Hf O O O O O O O O O O O Hf O O Hf O Hf O Hf O O Hf Hf O O Hf O O Hf Hf Hf O O O O O Hf Hf Hf O O O O O O Hf O O O Hf Hf O O Hf Hf O O O O O O O O V V O O O W V O W O O O V O O O W O O O O O W O", "tags": "100011010110110101000100011010111101001101001011100110001101101100100010121122221211212212122221111112212112212121122112222121111212211211122212111111111111111111111111111111", "positions_angstrom": [[0.05, 4.449, 12.345], [0.661, 9.747, 8.007], [6.392, 0.08, 5.742], [7.056, 6.276, 7.631], [1.36, 9.342, 12.848], [6.587, 4.36, 9.436], [3.548, 4.322, 8.253], [1.114, 6.627, 13.234], [1.014, 5.761, 5.384], [2.888, 8.345, 7.163], [6.299, 7.518, 13.22], [2.032, 4.522, 5.682], [4.392, 6.84, 11.515], [6.639, 9.471, 9.804], [0.21, 8.219, 5.888], [8.552, 2.027, 9.206], [8.786, 9.761, 6.731], [3.708, 5.338, 9.481], [6.623, 9.384, 8.156], [3.448, 2.837, 8.901], [7.683, 5.137, 8.562], [4.686, 7.492, 12.969], [4.848, 4.446, 7.284], [6.923, 8.059, 5.806], [3.56, 4.6, 5.031], [10.24, 5.785, 9.319], [5.167, 4.372, 11.589], [0.083, 6.417, 7.795], [2.144, 9.067, 8.28], [8.781, 2.547, 7.756], [7.02, 8.304, 10.9], [2.561, 4.957, 11.782], [3.513, 9.948, 10.255], [4.05, 8.978, 12.87], [0.452, 0.403, 5.628], [9.281, 2.162, 11.539], [10.4, 6.648, 6.185], [6.131, 1.59, 6.309], [10.186, 4.167, 9.825], [7.181, 9.916, 13.341], [1.228, 3.154, 5.234], [9.517, 3.778, 11.319], [7.602, 1.926, 6.868], [0.953, 1.858, 6.195], [0.655, 6.392, 10.537], [5.069, 4.354, 5.677], [8.658, 6.083, 9.481], [5.102, 9.847, 10.181], [6.653, 2.267, 11.062], [2.431, 1.623, 6.804], [10.278, 2.245, 7.249], [2.848, 10.064, 12.941], [8.052, 1.558, 10.638], [3.51, 1.493, 7.996], [5.62, 2.829, 5.357], [5.017, 1.381, 7.462], [7.372, 8.508, 12.497], [6.58, 3.889, 10.99], [8.871, 6.285, 5.698], [3.957, 5.353, 11.078], [2.512, 8.718, 9.874], [7.275, 6.494, 6.04], [3.939, 6.735, 14.155], [1.094, 5.638, 11.958], [2.263, 4.556, 7.294], [8.531, 4.134, 7.624], [7.739, 0.016, 10.406], [10.399, 9.663, 6.561], [6.222, 5.468, 5.285], [3.064, 0.186, 8.805], [9.0, 8.243, 12.745], [7.186, 9.444, 6.621], [5.619, 5.523, 20.153], [3.942, 10.225, 24.957], [3.891, 6.726, 21.345], [9.315, 7.845, 20.737], [9.179, 2.578, 22.956], [7.439, 7.785, 24.912], [7.444, 10.227, 24.96], [5.69, 3.826, 24.54], [7.582, 0.423, 19.22], [7.441, 1.167, 23.434], [6.205, 1.847, 19.009], [6.42, 7.769, 16.758], [3.94, 2.532, 24.907], [9.195, 2.646, 20.899], [3.945, 6.412, 23.434], [9.192, 0.048, 23.146], [9.729, 4.196, 17.836], [3.939, 4.975, 24.965], [0.397, 9.019, 20.974], [2.185, 2.572, 22.954], [0.445, 4.972, 24.969], [9.187, 7.826, 22.954], [5.694, 0.049, 23.142], [3.296, 4.097, 21.118], [0.434, 1.47, 21.384], [4.84, 7.628, 18.842], [2.02, 2.455, 20.795], [1.419, 6.79, 17.027], [7.94, 3.985, 20.253], [5.694, 9.077, 24.532], [5.687, 2.575, 22.951], [2.144, 6.583, 14.943], [7.44, 4.977, 24.969], [6.368, 3.822, 19.083], [0.259, 1.877, 16.437], [0.435, 2.53, 24.91], [9.189, 3.827, 24.544], [5.645, 7.687, 20.765], [5.693, 5.296, 23.15], [3.77, 1.334, 21.046], [7.442, 6.415, 23.439], [3.709, 9.2, 20.83], [7.601, 10.194, 17.219], [2.195, 9.074, 24.532], [0.445, 6.409, 23.437], [3.29, 4.085, 16.775], [6.035, 9.802, 20.209], [2.201, 7.821, 22.947], [7.434, 2.534, 24.912], [3.949, 7.783, 24.905], [9.193, 5.3, 23.157], [2.018, 7.919, 20.82], [3.941, 1.163, 23.432], [0.506, 5.495, 19.028], [0.436, 6.457, 21.106], [4.346, 5.856, 16.759], [7.453, 7.047, 21.289], [0.45, 7.78, 24.904], [10.229, 9.112, 17.564], [2.193, 5.294, 23.147], [9.192, 9.078, 24.537], [0.845, 8.374, 15.211], [8.246, 8.951, 19.384], [0.443, 10.221, 24.963], [8.426, 8.194, 17.386], [3.728, 0.396, 16.113], [8.723, 8.975, 15.34], [2.19, 0.046, 23.143], [0.44, 1.162, 23.437], [2.191, 3.826, 24.54], [8.756, 4.071, 15.202], [5.694, 7.824, 22.947], [0.431, 3.78, 20.196], [8.009, 4.406, 11.589], [3.906, 2.31, 16.354], [4.056, 0.108, 18.422], [2.416, 6.123, 19.467], [9.317, 1.726, 18.927], [4.814, 7.446, 17.153], [3.85, 5.216, 20.042], [7.893, 1.142, 21.133], [3.53, 8.458, 16.448], [1.901, 10.356, 16.717], [7.335, 10.364, 15.221], [8.524, 4.797, 16.576], [6.96, 4.412, 17.333], [10.291, 9.084, 13.835], [2.244, 4.693, 15.246], [3.015, 0.329, 11.504], [9.954, 0.234, 13.942], [4.429, 0.034, 20.017], [3.016, 0.436, 14.254], [1.637, 1.664, 18.922], [8.793, 6.468, 16.364], [0.303, 2.509, 17.994], [2.025, 8.65, 18.906], [9.521, 6.832, 18.924], [5.556, 10.283, 15.536], [1.611, 4.001, 17.874], [4.239, 4.068, 18.729], [1.417, 8.697, 17.246], [7.755, 1.496, 15.138]]}, "structure_after_r2SCAN": {"cell_angstrom": [10.5, 10.5, 30.0], "elements": "O O O O O O Si O O O O Si O Si O O O O O O Si Si O O O Si O O Si Si O O Si O O O Si Si O O O Si O Si O Si O O O O O Si Si Si O O Si Si O Si O Si O Si O O O Si O O O Si O O O Hf O O O Hf Hf Hf O O O Hf Hf O O O O O O O O O O O Hf O O Hf O Hf O Hf O O Hf Hf O O Hf O O Hf Hf Hf O O O O O Hf Hf Hf O O O O O O Hf O O O Hf Hf O O Hf Hf O O O O O O O O V V O O O W V O W O O O V O O O W O O O O O W O", "tags": "100011010110110101000100011010111101001101001011100110001101101100100010121122221211212212122221111112212112212121122112222121111212211211122212111111111111111111111111111111", "positions_angstrom": [[0.049, 4.367, 12.315], [0.661, 9.747, 8.007], [6.392, 0.08, 5.742], [7.056, 6.276, 7.631], [1.378, 9.11, 12.724], [6.584, 4.351, 9.426], [3.548, 4.322, 8.253], [1.055, 6.551, 13.219], [1.014, 5.761, 5.384], [2.886, 8.375, 7.098], [6.293, 7.337, 13.143], [2.032, 4.522, 5.682], [4.338, 6.823, 11.464], [6.628, 9.427, 9.787], [0.21, 8.219, 5.888], [8.536, 1.983, 9.192], [8.786, 9.761, 6.731], [3.686, 5.34, 9.473], [6.623, 9.384, 8.156], [3.448, 2.837, 8.901], [7.683, 5.137, 8.562], [4.674, 7.386, 12.939], [4.848, 4.446, 7.284], [6.923, 8.059, 5.806], [3.56, 4.6, 5.031], [10.237, 5.75, 9.3], [5.163, 4.361, 11.574], [0.083, 6.417, 7.795], [2.145, 9.06, 8.23], [8.781, 2.547, 7.756], [7.012, 8.194, 10.803], [2.556, 4.907, 11.785], [3.511, 9.895, 10.21], [4.085, 8.894, 12.923], [0.452, 0.403, 5.628], [9.262, 2.106, 11.524], [10.4, 6.648, 6.185], [6.131, 1.59, 6.309], [10.167, 4.126, 9.799], [7.161, 9.725, 13.223], [1.228, 3.154, 5.234], [9.505, 3.717, 11.289], [7.602, 1.926, 6.868], [0.953, 1.858, 6.195], [0.657, 6.334, 10.526], [5.069, 4.354, 5.677], [8.662, 6.065, 9.49], [5.098, 9.789, 10.189], [6.634, 2.236, 11.033], [2.431, 1.623, 6.804], [10.278, 2.245, 7.249], [2.822, 9.907, 12.889], [8.032, 1.512, 10.62], [3.51, 1.493, 7.996], [5.62, 2.829, 5.357], [5.017, 1.381, 7.462], [7.362, 8.311, 12.395], [6.572, 3.859, 10.971], [8.871, 6.285, 5.698], [3.94, 5.318, 11.061], [2.516, 8.673, 9.814], [7.275, 6.494, 6.04], [3.921, 6.58, 14.09], [1.078, 5.563, 11.93], [2.263, 4.556, 7.294], [8.531, 4.134, 7.624], [7.712, -0.036, 10.427], [10.399, 9.663, 6.561], [6.222, 5.468, 5.285], [3.064, 0.186, 8.805], [8.974, 7.987, 12.635], [7.186, 9.444, 6.621], [5.37, 5.194, 20.049], [3.668, 9.89, 24.82], [3.635, 6.376, 21.207], [9.054, 7.506, 20.584], [8.905, 2.243, 22.819], [7.164, 7.45, 24.775], [7.17, 9.892, 24.823], [5.416, 3.491, 24.403], [7.345, 0.108, 19.076], [7.167, 0.832, 23.298], [6.019, 1.567, 18.825], [6.255, 7.456, 16.63], [3.666, 2.197, 24.77], [8.939, 2.323, 20.765], [3.671, 6.077, 23.297], [8.918, -0.287, 23.009], [9.492, 3.88, 17.638], [3.665, 4.64, 24.828], [0.137, 8.665, 20.848], [1.911, 2.237, 22.818], [0.171, 4.636, 24.832], [8.912, 7.491, 22.817], [5.42, -0.286, 23.006], [3.037, 3.749, 20.959], [0.166, 1.146, 21.244], [4.641, 7.312, 18.708], [1.76, 2.115, 20.657], [1.275, 6.559, 16.931], [7.709, 3.682, 20.104], [5.42, 8.742, 24.395], [5.413, 2.24, 22.815], [2.14, 6.4, 14.917], [7.166, 4.641, 24.832], [6.145, 3.544, 18.929], [0.005, 1.523, 16.309], [0.161, 2.194, 24.773], [8.914, 3.491, 24.407], [5.397, 7.357, 20.645], [5.419, 4.961, 23.013], [3.501, 0.977, 20.932], [7.167, 6.08, 23.303], [3.503, 8.834, 20.76], [7.433, 9.893, 17.094], [1.921, 8.739, 24.395], [0.171, 6.074, 23.3], [3.055, 3.809, 16.629], [5.81, 9.485, 20.11], [1.927, 7.486, 22.811], [7.16, 2.198, 24.775], [3.674, 7.447, 24.768], [8.919, 4.964, 23.02], [1.763, 7.583, 20.696], [3.667, 0.828, 23.295], [0.264, 5.17, 18.873], [0.172, 6.111, 20.958], [4.085, 5.605, 16.605], [7.2, 6.714, 21.158], [0.176, 7.445, 24.767], [10.067, 8.845, 17.513], [1.919, 4.959, 23.01], [8.918, 8.743, 24.4], [0.784, 8.194, 15.151], [8.003, 8.627, 19.242], [0.169, 9.886, 24.826], [8.272, 7.917, 17.219], [3.621, 0.144, 16.035], [8.623, 8.732, 15.231], [1.916, -0.289, 23.006], [0.166, 0.826, 23.3], [1.917, 3.49, 24.403], [8.415, 3.832, 14.998], [5.42, 7.489, 22.811], [0.176, 3.441, 20.023], [8.006, 4.359, 11.574], [3.736, 2.053, 16.268], [3.897, -0.209, 18.323], [2.168, 5.798, 19.343], [9.083, 1.401, 18.795], [4.642, 7.167, 17.016], [3.601, 4.892, 19.909], [7.637, 0.827, 20.993], [3.378, 8.198, 16.323], [1.782, 10.117, 16.682], [7.243, 10.119, 15.099], [8.284, 4.534, 16.394], [6.733, 4.208, 17.206], [10.312, 8.802, 13.686], [2.102, 4.49, 15.073], [3.013, 0.222, 11.497], [9.926, -0.065, 13.79], [4.197, -0.324, 19.931], [2.852, 0.254, 14.227], [1.399, 1.368, 18.775], [8.637, 6.188, 16.193], [0.048, 2.194, 17.85], [1.869, 8.397, 18.838], [9.304, 6.521, 18.759], [5.449, 10.072, 15.404], [1.371, 3.699, 17.703], [4.011, 3.798, 18.564], [1.258, 8.469, 17.173], [7.722, 1.235, 15.071]]}, "notes_on_the_results": {"note": "This is one small cell. Its step scatters from cell to cell by 0.6 to 1.2 V, depending on the layer, so only the mean of many is a prediction. A state's shares are as the DFT code divides it among the atoms, and another division would give other shares. In 26 of the 107 cells in the mean, cutting 3 bonds or fewer would part the two films. The other 81 have a mean shift of −0.27 ± 0.08 V."}, "run_times": ["melt and quench of 2 cells with the learned potential PET-MAD, 64 runs (174 atoms): 2,150 to 5,982 s each on 4 vCPUs (AMD EPYC, Intel Xeon).", "r²SCAN relaxation, 128 runs (174 atoms): 134 to 1,128 s each on 16 vCPUs (AMD EPYC, Intel Xeon).", "HSE06 single point (174 atoms): 727 s on 16 vCPUs (AMD EPYC)."]}